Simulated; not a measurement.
{"formula": "Y3AgAl", "space_group": "Cmcm", "property": "magnetic moments under pressure", "method": {"name": "r²SCAN, from cells of slightly less and more volume with the shape and atoms relaxed, at 0 K", "program": "dft", "known_error": "In our tests of r²SCAN on three strongly magnetic metals, the net moment's fall with pressure was within 12% of the measured one in two of them, but three times too small in YFe₂, and in 29 crystals whose d ln m/d ln V was 1 or more, another meta-GGA found no magnetic order in half, and typically differed by a factor of two in the rest."}, "notes": ["The remaining notes are on the crystal's structure and ground state.", "r²SCAN can give a metal moments that are too large, or that the real one lacks, and can choose the wrong order."], "values": {"log_moment_slope_with_log_volume": -0.71, "hydrostatic_bulk_modulus_GPa": 58.0}, "structure": {"cell": {"a": 5.154, "b": 19.497, "c": 5.191}, "sites": [["Y", "4c", 0, 0.0639, 0.25], ["Y", "4c", 0, 0.2491, 0.25], ["Y", "4c", 0, 0.4337, 0.25], ["Ag", "4c", 0, 0.6573, 0.25], ["Al", "4c", 0, 0.8432, 0.25]], "relaxed_in": "r²SCAN", "starting_structure": "a calculated one from the Alexandria database"}, "ground_state": {"method": "r²SCAN", "program": "dft", "energy_above_hull_meV_per_atom": 38, "magnetic_order": "antiferromagnetic"}, "notes_on_the_results": {"notes": ["With 2% less and more volume (steps of 0.02 in ln V), and the shape and atoms relaxed, in the same magnetic order, the pressure changes by +1.20 and −1.12 GPa, which is a bulk modulus of 58.0 GPa. Each 1% of volume changes a by 0.26%, b by 0.46% and c by 0.28%.", "The integral of the spin density's size, which is 0.27 μB per atom, changes by +1.40% when squeezed and by −1.43% when stretched, so d ln m/d ln V is −0.71."]}, "run_times": {"this_property": ["r²SCAN relaxation in a fixed cell, 9 runs (20 atoms, 168 k-points, spin-polarised): from 58 s (2 steps) to 7.3 min (4 steps) on 16 vCPUs, summing to 32 min."]}}